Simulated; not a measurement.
{"material": "P6₃/mmc AlTi₄N₃(0001) on Cmce CoGe₂(111)", "family": "joints between two conductors", "design": {"substrate": "CoGe2", "film": "AlTi4N3", "fit": 1}, "method": "One abrupt interface between two stoichiometric slabs in vacuum, at 0 K, with the film strained to the substrate. Indices are on the axes of each space group's standard setting. Each crystal was relaxed beforehand in r²SCAN+rVV10 in VASP. The learned potential PET-MAD ranked its faces and endings, and with D3 chose the arrangement, and but for magnetic metals and some other magnets set the film's thinning and inner displacements and each slab's far face, which DFT holds as they are. r²SCAN+rVV10 in our DFT code (PAW, 480 eV, dipole correction) relaxed up to 6 Å on each side of the interface, and the same atoms of each slab alone, for up to three pairs of endings. The values are those of the pair with the highest work of separation less the cost of its two cuts, which is the potential's less what the bare slabs gain in DFT.", "check_against_measurements": {"summary": "The works were compared with published values for 30 pairs. The 6 pairs of solid elements, whose values rest on estimated surface energies, were 0.27 J/m² off (root mean square), but the 24 of a metal on a carbide, nitride or boride, mostly measured as liquid drops and then raised by 28% (the median by which the solid metals' calculated surface energies exceed their liquids' measured surface tensions), were 1.3 J/m² too high on average, and their differences hardly beat predicting none (1.15 against 1.26 J/m²). The work functions of 41 faces, nearly all of elements, were 0.31 eV off, and 0.11 eV too low on average. Works between other compounds, and the distance, are unchecked. About a fifth of the library was added after this comparison: most of its magnets, ordered alloys and semimetals, every crystal of over 24 atoms, and those with Pr, Nd or a noble gas.", "properties": {"work of separation": {"bar": "missed, with an error in a change of 1.18 J/m², against a bar of 0.45 and 1.44 for predicting no change", "least_change_taken_as_resolved": "1.45 J/m²"}, "contact potential": {"bar": "missed, with an error in a change of 0.41 eV, against a bar of 0.30 and 0.82 for predicting no change", "least_change_taken_as_resolved": "0.45 eV"}}}, "warnings": ["Nothing tests whether the two crystals would react, or whether this interface could be grown. Other faces, endings or oxygen contents can give very different values."], "caution": "Some of these results are doubtful; see the notes after them.", "substrate": {"formula": "CoGe2", "space_group": "Cmce", "lattice_lengths_A": [10.748, 5.582, 5.584], "face": "(111)", "cells_in_the_ending": 1, "outer_planes_before_relaxing": "Ge₃, Co₂ at 0.5 Å, Co₂Ge at 1.4 Å, Ge₂ at 1.9 Å", "bare_work_function_eV": 4.67}, "film": {"formula": "AlTi4N3", "space_group": "P6_3/mmc", "lattice_lengths_A": [2.978, 2.978, 23.392], "face": "(0001)", "cells_in_the_ending": 1, "outer_planes_before_relaxing": "Ti, N at 1.2 Å, Ti at 2.4 Å", "note": "The lattice lengths are the unstrained crystal's, and the bare levels the strained film's.", "bare_work_function_eV": 4.9}, "fit": "12 cells of AlTi₄N₃(0001) on 2 of CoGe₂(111), with [11-20] along [1-10], in 90.4 Å² and 192 atoms; the film is strained by +3.0% and −4.8% in the plane and +0.8% along its normal", "values": {"work_of_separation_J_per_m2": 3.97, "shortest_distance_across_A": 2.42, "contact_potential_eV": 0.23}, "standard_errors": {"work_of_separation_J_per_m2": 0.06, "contact_potential_eV": 0.15, "shortest_distance_across_A": 0.02}, "definitions": {"work_of_separation_J_per_m2": "The energy to part the interface into two relaxed slabs, with the film still strained.", "shortest_distance_across_A": "The shortest distance between an atom of the substrate and one of the film.", "contact_potential_eV": "The film's work function less the substrate's, on the bare faces that join.", "standard_errors": "Rough allowances for tied endings, a field in a slab, charge in r²SCAN's bands or a semimetal's gap on the k-mesh. They aren't statistical, and leave out the method's own error."}, "search": ["the learned potential PET-MAD, with D3's dispersion, relaxed 96 placings of 6 pairs of endings, and has a work of separation of 4.43 J/m² for this one", "CoGe₂ ends, before relaxing and in one cell of its face, in Ge₃, Co₂ at 0.5 Å, Co₂Ge at 1.4 Å, Ge₂ at 1.9 Å", "AlTi₄N₃ ends, before relaxing and in one cell of its face, in Ti, N at 1.2 Å, Ti at 2.4 Å"], "other_endings": ["in the same DFT with CoGe₂ ending in Ge, Ge₃ at 1.0 Å, Co₂ at 1.4 Å, Co₂Ge at 2.4 Å, which ranks 0.11 J/m² behind: contact potential −0.08 eV and work of separation 3.85 J/m² (its joined cell's furthest atom, of Ge, moved 1.37 Å; less sure, for a rearranged joined cell)", "in the same DFT with CoGe₂ ending in Ge₂, Ge₃ at 1.0 Å, Co₂ at 1.4 Å, Co₂Ge at 2.4 Å, which ranks 0.12 J/m² behind: contact potential +0.08 eV and work of separation 3.84 J/m² (its joined cell's furthest atom, of Co, moved 2.10 Å; less sure, for a rearranged joined cell)", "another pair of endings ties with the first, in this ranking or in the potential's alone, so its values could have come first"], "bonding": "shortest distance across 2.42 Å (Ti–Ge, the film's atom first); contacts within 1.17 times their covalent radii and 0.7 Å of both atoms' shortest: Ti–Ge 22.1 per nm² at 2.42–3.07 Å, Ti–Co 13.3 per nm² at 2.46–3.33 Å", "structure": {"cell_A": [[6.056, 0.0, 0.0], [0.91, 14.93, 0.0], [0.0, 0.0, 38.4]], "symbols": "Ge Ge Ge Ge Ge Co Co Co Co Ge Ge Ge Ge Ge Ge Ge Ge Co Co Co Co Ge Ge Ge Ge Ge Ge Ge Ge Co Co Co Co Ge Ge Ge Ge Ge Ge Ge Ge Co Co Co Co Ge Ge Ge Ge Ge Ge Ge Ge Co Co Co Co Ge Ge Ge Ge Ge Ge Ge Ge Co Co Co Co Ge Ge Ge Ge Ge Ge Ge Ge Co Co Co Co Ge Ge Ge Ge Ge Ge Ge Ge Co Co Co Co Ge Ge Ge Al Ti N Ti N Ti N Ti Al Ti N Ti N Ti N Ti Al Ti N Ti N Ti N Ti Al Ti N Ti N Ti N Ti Al Ti N Ti N Ti N Ti Al Ti N Ti N Ti N Ti Al Ti N Ti N Ti N Ti Al Ti N Ti N Ti N Ti Al Ti N Ti N Ti N Ti Al Ti N Ti N Ti N Ti Al Ti N Ti N Ti N Ti Al Ti N Ti N Ti N Ti", "substrate_atoms": 96, "positions_from_the_learned_potential_A": [[3.43, 4.68, 6.65], [4.31, 2.16, 6.63], [5.5, 6.05, 7.44], [0.77, 2.38, 7.43], [2.04, 6.96, 8.0], [2.71, 0.92, 7.95], [1.43, 4.69, 7.98], [4.95, 1.69, 8.98], [3.65, 5.45, 9.0], [2.99, 3.12, 9.02], [0.85, 0.28, 9.34], [5.6, 4.02, 9.35], [3.39, 0.43, 10.3], [1.65, 5.5, 10.31], [5.61, 1.93, 11.24], [4.32, 5.67, 11.27], [2.17, 2.83, 11.44], [6.22, 4.22, 11.72], [1.45, 0.5, 11.73], [2.4, 5.01, 12.58], [3.69, 1.28, 12.58], [0.41, 6.41, 12.82], [4.32, 3.57, 13.07], [3.02, 7.32, 13.08], [0.88, 3.72, 14.0], [1.69, 1.35, 14.0], [3.03, 5.22, 14.92], [4.31, 1.49, 14.93], [5.65, 6.12, 15.17], [0.14, 0.05, 15.44], [4.9, 3.78, 15.43], [2.4, 0.82, 16.31], [1.1, 4.54, 16.25], [0.34, 2.21, 16.65], [1.75, 6.86, 16.69], [3.01, 3.12, 16.77], [4.35, 7.08, 17.71], [5.14, 4.69, 17.69], [3.02, 1.08, 18.64], [1.69, 4.8, 18.5], [5.53, 1.92, 19.1], [3.59, 3.43, 19.12], [2.36, 7.06, 18.97], [5.73, 4.17, 20.01], [1.17, 0.49, 20.13], [3.8, 5.68, 20.19], [1.66, 2.94, 20.29], [0.55, 6.37, 20.25], [0.86, 12.14, 6.65], [1.74, 9.62, 6.63], [2.93, 13.52, 7.44], [4.25, 9.85, 7.43], [5.52, 14.43, 8.0], [6.19, 8.38, 7.95], [4.91, 12.15, 7.98], [2.38, 9.15, 8.98], [1.08, 12.91, 9.0], [6.47, 10.58, 9.02], [4.33, 7.75, 9.34], [3.03, 11.49, 9.35], [0.82, 7.89, 10.3], [5.13, 12.96, 10.31], [3.04, 9.39, 11.24], [1.74, 13.14, 11.27], [5.65, 10.3, 11.44], [3.65, 11.69, 11.72], [4.93, 7.97, 11.73], [5.89, 12.47, 12.58], [1.12, 8.74, 12.58], [3.89, 13.87, 12.82], [1.75, 11.04, 13.07], [6.51, 14.78, 13.08], [4.36, 11.18, 14.0], [5.18, 8.81, 14.0], [6.52, 12.68, 14.92], [1.74, 8.96, 14.93], [3.07, 13.59, 15.17], [3.64, 7.53, 15.4], [2.37, 11.25, 15.42], [5.89, 8.32, 16.26], [4.63, 12.03, 16.3], [3.99, 9.73, 16.27], [5.24, 14.35, 16.81], [6.58, 10.6, 16.78], [1.81, 14.44, 17.79], [2.63, 12.02, 17.74], [6.53, 8.49, 18.53], [5.25, 12.19, 18.57], [2.62, 9.12, 20.1], [1.12, 10.77, 19.14], [5.84, 14.51, 19.24], [3.38, 11.41, 19.97], [4.67, 7.87, 19.99], [1.23, 12.9, 20.23], [5.29, 10.11, 20.23], [3.81, 13.68, 20.22], [0.74, 7.68, 31.77], [2.25, 6.89, 29.54], [2.37, 8.56, 28.38], [0.82, 7.74, 27.17], [2.3, 6.92, 25.9], [2.38, 8.58, 24.62], [0.86, 7.78, 23.38], [2.37, 6.99, 22.11], [2.41, 10.16, 31.77], [3.92, 9.37, 29.54], [4.04, 11.05, 28.38], [2.49, 10.23, 27.17], [3.96, 9.4, 25.91], [4.07, 11.08, 24.66], [2.5, 10.28, 23.43], [3.99, 9.47, 22.33], [3.77, 7.68, 31.77], [5.28, 6.89, 29.54], [5.4, 8.56, 28.38], [3.85, 7.74, 27.17], [5.33, 6.92, 25.9], [5.44, 8.6, 24.65], [3.87, 7.78, 23.44], [5.33, 6.94, 22.32], [5.44, 10.16, 31.77], [0.89, 9.37, 29.54], [1.01, 11.05, 28.38], [5.51, 10.23, 27.17], [0.93, 9.4, 25.91], [1.03, 11.07, 24.66], [5.55, 10.29, 23.47], [0.95, 9.48, 22.26], [1.05, 12.65, 31.77], [2.56, 11.86, 29.54], [2.68, 13.53, 28.38], [1.12, 12.72, 27.17], [2.6, 11.88, 25.93], [2.72, 13.55, 24.7], [1.16, 12.75, 23.49], [2.66, 11.99, 22.29], [1.8, 0.21, 31.77], [4.22, 14.35, 29.54], [3.43, 1.09, 28.38], [1.88, 0.27, 27.17], [4.28, 14.38, 25.94], [3.51, 1.13, 24.7], [1.91, 0.27, 23.54], [4.34, 14.49, 22.44], [4.07, 12.65, 31.77], [5.58, 11.86, 29.54], [5.7, 13.53, 28.38], [4.15, 12.72, 27.17], [5.63, 11.89, 25.92], [5.76, 13.57, 24.67], [4.2, 12.76, 23.47], [5.65, 11.95, 22.26], [4.83, 0.21, 31.77], [1.19, 14.35, 29.54], [0.4, 1.09, 28.38], [4.91, 0.27, 27.17], [1.24, 14.39, 25.93], [0.43, 1.13, 24.67], [5.0, 0.34, 23.45], [1.3, 14.43, 22.31], [0.44, 2.7, 31.77], [1.95, 1.91, 29.54], [2.07, 3.58, 28.38], [0.52, 2.76, 27.17], [2.0, 1.95, 25.93], [2.13, 3.63, 24.67], [0.57, 2.79, 23.45], [2.08, 1.93, 22.46], [2.1, 5.19, 31.77], [3.62, 4.4, 29.54], [3.74, 6.07, 28.38], [2.18, 5.25, 27.17], [3.67, 4.44, 25.91], [3.75, 6.1, 24.63], [2.25, 5.3, 23.4], [3.72, 4.38, 22.3], [3.47, 2.7, 31.77], [4.98, 1.91, 29.54], [5.1, 3.58, 28.38], [3.54, 2.76, 27.17], [5.04, 1.95, 25.93], [5.14, 3.6, 24.63], [3.63, 2.76, 23.46], [5.17, 1.99, 22.1], [5.13, 5.19, 31.77], [0.59, 4.4, 29.54], [0.71, 6.07, 28.38], [5.21, 5.25, 27.17], [0.64, 4.44, 25.91], [0.76, 6.11, 24.64], [5.25, 5.27, 23.44], [0.7, 4.46, 22.28]], "relaxed_positions_A": [[3.43, 4.68, 6.65], [4.31, 2.16, 6.63], [5.5, 6.05, 7.44], [0.77, 2.38, 7.43], [2.04, 6.96, 8.0], [2.71, 0.92, 7.95], [1.43, 4.69, 7.98], [4.95, 1.69, 8.98], [3.65, 5.45, 9.0], [2.99, 3.12, 9.02], [0.85, 0.28, 9.34], [5.6, 4.02, 9.35], [3.39, 0.43, 10.3], [1.65, 5.5, 10.31], [5.61, 1.93, 11.24], [4.32, 5.67, 11.27], [2.17, 2.83, 11.44], [6.22, 4.22, 11.72], [1.45, 0.5, 11.73], [2.4, 5.01, 12.58], [3.69, 1.28, 12.58], [0.41, 6.41, 12.82], [4.32, 3.57, 13.07], [3.02, 7.32, 13.08], [0.88, 3.72, 14.0], [1.69, 1.35, 14.0], [3.03, 5.22, 14.92], [4.31, 1.49, 14.93], [5.65, 6.12, 15.17], [0.16, 0.05, 15.46], [4.92, 3.79, 15.43], [2.39, 0.82, 16.32], [1.09, 4.54, 16.27], [0.34, 2.21, 16.65], [1.76, 6.86, 16.69], [3.01, 3.13, 16.77], [4.36, 7.09, 17.72], [5.14, 4.7, 17.7], [3.03, 1.09, 18.65], [1.69, 4.8, 18.51], [5.52, 1.94, 19.11], [3.59, 3.44, 19.14], [2.37, 7.07, 18.99], [5.71, 4.18, 20.1], [1.18, 0.47, 20.13], [3.78, 5.68, 20.23], [1.63, 2.91, 20.29], [0.57, 6.38, 20.28], [0.86, 12.14, 6.65], [1.74, 9.62, 6.63], [2.93, 13.52, 7.44], [4.25, 9.85, 7.43], [5.52, 14.43, 8.0], [6.19, 8.38, 7.95], [4.91, 12.15, 7.98], [2.38, 9.15, 8.98], [1.08, 12.91, 9.0], [6.47, 10.58, 9.02], [4.33, 7.75, 9.34], [3.03, 11.49, 9.35], [0.82, 7.89, 10.3], [5.13, 12.96, 10.31], [3.04, 9.39, 11.24], [1.74, 13.14, 11.27], [5.65, 10.3, 11.44], [3.65, 11.69, 11.72], [4.93, 7.97, 11.73], [5.89, 12.47, 12.58], [1.12, 8.74, 12.58], [3.89, 13.87, 12.82], [1.75, 11.04, 13.07], [6.51, 14.78, 13.08], [4.36, 11.18, 14.0], [5.18, 8.81, 14.0], [6.52, 12.68, 14.92], [1.74, 8.96, 14.93], [3.07, 13.59, 15.17], [3.65, 7.54, 15.4], [2.38, 11.26, 15.43], [5.89, 8.31, 16.27], [4.64, 12.02, 16.33], [3.99, 9.73, 16.29], [5.24, 14.35, 16.82], [6.6, 10.61, 16.81], [1.81, 14.44, 17.77], [2.64, 12.0, 17.76], [6.54, 8.49, 18.54], [5.28, 12.21, 18.59], [2.63, 9.11, 20.11], [1.16, 10.79, 19.22], [5.86, 14.53, 19.24], [3.43, 11.41, 20.02], [4.67, 7.87, 20.05], [1.25, 12.95, 20.26], [5.32, 10.1, 20.25], [3.85, 13.7, 20.22], [0.77, 7.69, 31.81], [2.28, 6.9, 29.58], [2.4, 8.57, 28.42], [0.85, 7.75, 27.21], [2.32, 6.93, 25.95], [2.4, 8.58, 24.66], [0.87, 7.78, 23.42], [2.39, 6.98, 22.18], [2.44, 10.17, 31.81], [3.95, 9.38, 29.58], [4.07, 11.06, 28.42], [2.52, 10.24, 27.21], [3.98, 9.41, 25.95], [4.08, 11.09, 24.69], [2.51, 10.28, 23.45], [4.0, 9.46, 22.36], [3.8, 7.69, 31.81], [5.31, 6.9, 29.58], [5.43, 8.57, 28.42], [3.88, 7.75, 27.21], [5.35, 6.93, 25.95], [5.45, 8.6, 24.69], [3.88, 7.78, 23.47], [5.35, 6.95, 22.36], [5.47, 10.17, 31.81], [0.92, 9.38, 29.58], [1.04, 11.06, 28.42], [5.54, 10.24, 27.21], [0.95, 9.41, 25.95], [1.04, 11.07, 24.68], [5.56, 10.28, 23.5], [0.95, 9.48, 22.28], [1.08, 12.66, 31.81], [2.59, 11.87, 29.58], [2.71, 13.54, 28.42], [1.15, 12.73, 27.21], [2.61, 11.89, 25.96], [2.73, 13.57, 24.73], [1.17, 12.75, 23.52], [2.64, 11.97, 22.3], [1.83, 0.22, 31.81], [4.25, 14.36, 29.58], [3.46, 1.1, 28.42], [1.91, 0.29, 27.21], [4.29, 14.39, 25.97], [3.51, 1.14, 24.73], [1.91, 0.28, 23.55], [4.34, 14.48, 22.46], [4.1, 12.66, 31.81], [5.61, 11.87, 29.58], [5.73, 13.54, 28.42], [4.18, 12.73, 27.21], [5.64, 11.9, 25.96], [5.76, 13.56, 24.7], [4.19, 12.76, 23.49], [5.63, 11.92, 22.27], [4.86, 0.22, 31.81], [1.22, 14.36, 29.58], [0.43, 1.1, 28.42], [4.94, 0.29, 27.21], [1.26, 14.39, 25.97], [0.44, 1.12, 24.7], [5.0, 0.33, 23.47], [1.31, 14.42, 22.36], [0.47, 2.71, 31.81], [1.98, 1.92, 29.58], [2.1, 3.59, 28.42], [0.55, 2.77, 27.21], [2.02, 1.95, 25.97], [2.14, 3.62, 24.71], [0.58, 2.79, 23.48], [2.09, 1.93, 22.48], [2.13, 5.2, 31.81], [3.65, 4.41, 29.58], [3.76, 6.08, 28.42], [2.21, 5.26, 27.21], [3.69, 4.44, 25.95], [3.77, 6.1, 24.66], [2.26, 5.29, 23.44], [3.73, 4.38, 22.34], [3.5, 2.71, 31.81], [5.01, 1.92, 29.58], [5.13, 3.59, 28.42], [3.57, 2.77, 27.21], [5.05, 1.96, 25.97], [5.15, 3.59, 24.67], [3.64, 2.76, 23.48], [5.17, 2.0, 22.16], [5.16, 5.2, 31.81], [0.62, 4.41, 29.58], [0.74, 6.08, 28.42], [5.24, 5.26, 27.21], [0.66, 4.44, 25.95], [0.78, 6.11, 24.68], [5.26, 5.27, 23.47], [0.69, 4.46, 22.31]], "largest_force_eV_per_A": 0.05}, "notes_on_the_results": {"warnings": ["The joined cell has rearranged, moving an atom of Ge in CoGe₂ by 1.3 Å, and another search could end elsewhere."]}, "run_times": ["structure search with the learned potential PET-MAD and D3 (192 atoms): 708 s on 16 vCPUs (AMD EPYC).", "r²SCAN+rVV10 relaxation of a slab in our DFT code, 7 runs (96 to 192 atoms): 157 to 1,359 s each on 16 vCPUs (AMD EPYC, Intel Xeon).", "r²SCAN+rVV10 single point of a slab in our DFT code, 7 runs (96 to 192 atoms): 123 to 463 s each on 16 vCPUs (AMD EPYC, Intel Xeon)."]}